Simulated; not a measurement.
{"formula": "NaTcCl5", "space_group": "C2/c", "property": "effective masses", "method": {"name": "r²SCAN+rVV10 without spin–orbit coupling or phonons, as the bare bands' conductivity masses, averaged over each edge's carriers at 300 K", "program": "The DFT code and BoltzTraP2 26.3.1", "known_error": "We have no test on magnets, whose masses depend strongly on the functional."}, "notes": ["A carrier's mass is the harmonic mean over directions.", "The distance to the next band is the least at one k-point, among the states within 0.1 eV of the edge.", "The moments are held in their order, which a real crystal may have lost at 300 K. Another order, even of nearly the same energy, can halve or double a heavy mass.", "Values are capped at 50 mₑ. A heavier mass is only rough, and the interpolation's noise can make it far too light.", "The remaining notes are on the crystal's structure and ground state.", "Without a U, the gap in r²SCAN+rVV10 of a compound with moments on an open d shell can be several times too narrow.", "r²SCAN+rVV10 can choose the wrong magnetic order, or give one to a crystal that really has none."], "caution": "Some of these results are doubtful; see the notes after them.", "values": {"electron_mass_mₑ": 1.8, "electron_masses_by_direction_mₑ": {"along c": 0.61, "normal to the bc plane": 33, "along b": "over 50"}, "electron_density_of_states_mass_mₑ": 5.5, "effective_density_of_conduction_states_at_300_K_per_cm3": 3.2e+20, "distance_to_the_next_conduction_band_of_its_spin_eV": 0.0, "hole_mass_mₑ": 2.1, "hole_masses_by_direction_mₑ": {"along [10−1]": 1.6, "along b": 1.7, "at 10° from [101]": 5.7}, "hole_density_of_states_mass_mₑ": 2.2, "effective_density_of_valence_states_at_300_K_per_cm3": 8.4e+19, "distance_to_the_next_valence_band_of_its_spin_eV": 0.08}, "structure": {"cell": {"a": 7.421, "b": 10.889, "c": 8.646, "beta": 106.81}, "sites": [["Na", "4e", 0, 0.4007, 0.25], ["Tc", "4a", 0, 0, 0], ["Cl", "4e", 0, 0.0991, 0.25], ["Cl", "8f", 0.1326, 0.1809, 0.6245], ["Cl", "8f", 0.197, 0.4206, 0.9673]], "relaxed_in": "r²SCAN+rVV10", "starting_structure": "a calculated one from the Alexandria database"}, "ground_state": {"method": "r²SCAN+rVV10", "program": "dft", "energy_above_hull_meV_per_atom": 48, "magnetic_order": "antiferromagnetic"}, "notes_on_the_results": {"notes": ["Electrons: 0.61 mₑ along c, 32.7 normal to the bc plane and 89 along b, with a harmonic mean of 1.77. Their density-of-states mass, with all bands and valleys, is 5.51 mₑ. At the edge's own wavevector, the next band of its spin lies 0.02 eV higher. Among the states within 0.1 eV of the edge, that vertical distance falls to zero.", "The gap of these bands, 1.29 eV, is well under HSE06's, 2.23, so their edges may be other states than the real ones, or have other shapes.", "The magnetic cell is twice as large as the crystal's primitive cell. That folds the bands, so the next band can be the same one, brought from another wavevector.", "The remaining notes are on the crystal's structure and ground state.", "The crystal's relaxation moved far from the starting structure.", "The crystal's strongest bonds, judged by their lengths, formed layers before its relaxation, and now form a three-dimensional network."]}, "run_times": {"this_property": ["r²SCAN+rVV10 single point with band energies, 5 runs (28 atoms, 60 k-points, spin-polarised): from 46 s (bands at 32 k-points) to 4.9 min (bands at 320 k-points) on 16 vCPUs (Intel Xeon), summing to 16 min.", "BoltzTraP2, band interpolation and Boltzmann transport (28 atoms, 20 bands, 478 irreducible k-points): 6 s on 4 vCPUs (AMD EPYC).", "Together these used 4.3 vCPU-hours."]}}